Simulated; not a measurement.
{"formula": "SrScIn4O8", "space_group": "R3m", "property": "relaxed structure and formation energy", "method": {"name": "r²SCAN", "program": "dft", "known_error": "On oxides and halides in our tests, it missed measured formation enthalpies by 0.07 eV per atom and volumes by 1% on average. Its competing phases and elements may have used any of our builds. Put on one zero, their energies agreed within 0.13 meV per atom in nine of ten, but about one magnetic run in fifty ended in another state."}, "notes": ["A learned potential took the relaxation's first steps, and DFT finished it. No distortion of lower symmetry was looked for, except any that an order of spins or orbitals brings, so the crystal may be unstable against one.", "The hull is built from a list of measured and predicted phases of these elements, in the same method. Most of those were relaxed by a learned potential and then loosely by DFT, which in a few left the potential's cell as it was.", "In our tests the cohesive energies of 22 transition metals missed by 0.4 eV per atom on average, and a compound carries its elements' errors in proportion.", "The states at the Fermi level are averaged over about 0.1 eV.", "A label such as In1 counts that element's sites, in the structure's order.", "Our list of phases has no other structure of this formula, so none was compared."], "values": {"formation_energy_eV_per_atom": -2.246, "energy_above_hull_meV_per_atom": 116, "cohesive_energy_eV_per_atom": 4.97, "band_gap_eV": 0.0, "states_at_fermi_level_per_eV_per_atom": 0.13, "unenhanced_sommerfeld_coefficient_mJ_per_K2_per_mol_of_atoms": 0.3, "density_g_per_cm3": 5.88, "volume_Å3_per_atom": 14.52, "magnetic_order": "none", "dimensions_of_bonding": 3, "is_polar": true, "nearest_neighbours_Å": {"Sc–O": 2.07, "In–O": 2.17, "Sr–O": 2.33}, "neighbours": {"Sr": "4 O at 2.33 Å [SrO₄ tetrahedron]", "Sc": "6 O (3 at 2.07 and 3 at 2.25 Å) [ScO₆ octahedron, angles 83 to 96°]", "In1": "4 O (1 at 2.20 and 3 at 2.22 Å) [InO₄ tetrahedron]", "In2": "6 O (1 at 2.17, 2 at 2.19 and 3 at 2.24 Å) [InO₆ octahedron, angles 79 to 99°]", "O1": "3 In at 2.17 Å and 1 Sr at 2.33 Å", "O2": "4 In (1 at 2.20 and 3 at 2.24 Å)", "O3": "3 In (1 at 2.22 and 2 at 2.24 Å) and 1 Sc at 2.25 Å", "O4": "1 Sc at 2.07 Å, 2 In at 2.19 Å and 1 Sr at 2.33 Å"}, "shortest_distances_of_other_pairs_Å": {"Sc–In": 3.23, "In–In": 3.29, "Sr–In": 3.86, "Sr–Sc": 3.88}, "lowest_mixture_of_other_formulas": [{"formula": "SrIn2O4", "space_group": "Pnma", "share_of_atoms": 0.5, "formation_energy_eV_per_atom": -2.242, "structure_is_from": "the Materials Project"}, {"formula": "In2O3", "space_group": "Ia-3", "share_of_atoms": 0.179, "formation_energy_eV_per_atom": -1.851, "structure_is_from": "the Materials Project"}, {"formula": "Sc2O3", "space_group": "Ia-3", "share_of_atoms": 0.179, "formation_energy_eV_per_atom": -3.857, "structure_is_from": "the Materials Project"}, {"formula": "InO", "space_group": "I4/mmm", "share_of_atoms": 0.143, "formation_energy_eV_per_atom": -1.547, "structure_is_from": "Alexandria"}], "energy_above_that_mixture_meV_per_atom": 116}, "structure": {"cell": {"a": 6.628, "c": 16.028}, "sites": [["Sr", "3a", 0, 0, 0], ["Sc", "3a", 0, 0, 0.3729], ["In", "3a", 0, 0, 0.752], ["In", "9b", 0.1655, 0.8345, 0.2101], ["O", "3a", 0, 0, 0.1453], ["O", "3a", 0, 0, 0.6145], ["O", "9b", 0.1504, 0.8496, 0.4628], ["O", "9b", 0.1937, 0.8063, 0.9575]], "relaxed_in": "r²SCAN", "before_relaxation": {"source": "a calculated one from the Alexandria database", "space_group": "R3m", "cell": {"a": 6.709, "c": 16.22}, "sites": [["Sr", "3a", 0, 0, 0], ["Sc", "3a", 0, 0, 0.3722], ["In", "3a", 0, 0, 0.7521], ["In", "9b", 0.1655, 0.8345, 0.2101], ["O", "3a", 0, 0, 0.1449], ["O", "3a", 0, 0, 0.6145], ["O", "9b", 0.1502, 0.8498, 0.4625], ["O", "9b", 0.1934, 0.8066, 0.9581]]}}, "notes_on_the_results": {"notes": ["Through its 4 O, Sr shares corners with 3 Sc and 9 In. Through its 6 O, Sc shares edges with 6 In, and corners with 3 Sr and 3 In. Through its 4 O, In1 shares corners with 3 Sc and 9 In (In–O–In 120 to 121°). Through its 6 O, In2 shares edges with 2 Sc and 4 In, and corners with 3 Sr and 3 In (In–O–In 120 to 121°).", "The formation energy is relative to fcc Sr (ferromagnetic in r²SCAN, unlike the real metal; the moments lower that metal by about 8 meV per Sr atom), hcp Sc (ferromagnetic in r²SCAN, unlike the real metal; the moments lower that metal by about 40 meV per Sc atom), tetragonal In and O₂ molecules.", "No lower state came from starting with parallel spins.", "Its Fermi level lies about 2.0 eV above a gap of about 1.4 eV, with 1 electron between them for every 14 atoms, and about 0.5 eV below a gap of about 0.7 eV, with 1 hole between them for every 14 atoms."]}, "run_times": {"relaxation_and_ground_state": ["The learned potential PET-MAD, first guess at the structure, which DFT may not use (14 atoms): 17 s on 4 vCPUs (Intel Xeon).", "r²SCAN single point, 5 runs (14 atoms): from 8 s (98 k-points, light settings) to 20 s (432 k-points) on 4 vCPUs (AMD EPYC), summing to 69 s.", "r²SCAN relaxation (14 atoms, 6×6×6 k-mesh, 6 steps): 12 s on 16 vCPUs (AMD EPYC).", "r²SCAN single point with band energies (14 atoms, 6×6×6 k-mesh, bands at 111 k-points): 14 s on 16 vCPUs (AMD EPYC).", "Together these used 13 vCPU-minutes."]}}